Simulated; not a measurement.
{"material": "amorphous Al₇₁B₂₀Si₉ oxide", "family": "silicate glasses and oxynitrides", "design": {"base": "Al", "second": "B", "second_percent": 20, "third": "Si", "third_percent": 9, "fourth": null, "fourth_percent": 0, "nitrogen": 0}, "nominal_atomic_percent": {"Al": 27.9, "B": 7.86, "O": 60.71, "Si": 3.54}, "method": "One cell of this glass, which learned potentials quenched from the melt and DFT then relaxed. One cell's values scatter about the glass's. Springs kept the hot anions from pairing. So fast a quench leaves more disorder than a real glass has, and the composition may really crystallise or unmix. VASP then calculated the cells in r²SCAN+rVV10 at one k-point, without spin. A cell counts as relaxed if no force is over 0.15 eV/Å. A learned potential proposes how the ions follow a strain or a field, and directions in which it slides are pinned. That can leave one cell's modulus a fifth too high. The moduli are Voigt's averages, an upper bound. Neighbours are counted within 1.32 times the cation's usual distance to its three nearest anions, and their means are over the cations. The mean bond length averages each kind of bond's median. The formation energy is from the elements' crystals and molecules, whose runs had their own cutoff and k-meshes, with no correction. The electrons' responses are plain r²SCAN's. The spectrum is of independent electrons on a finer mesh, with the empty bands raised by HSE06's shift. Tauc's line is fitted where α is 30,000 to 200,000 per cm, and no gap is given where it ends well below the cells' lowest transitions. The index is at 633 nm, from ε∞ in a finite field, with that spectrum's dispersion.", "check_against_measurements": {"summary": "Against measurements on dense films and bulk glasses of oxides and oxynitrides, this method's mean error, and its root-mean-square error in a change, were: density 1% low and 5% (45 cases); Young's modulus 18% low and 21% (29 cases); index 1% high and 3% (34 cases); dielectric constant κ 3% low and 37% (76 cases); Tauc gap 13% low and 23% (31 cases, and 1 with no value). Over amorphous materials of all sorts, they were 1% high and 2% for 50 bond lengths, and 1% high and 13% for 53 coordination numbers. No formation energy or thermal conductivity was compared.", "properties": {"density": {"bar": "met", "least_change_taken_as_resolved": "12%"}, "Young's modulus": {"bar": "missed, with an error in a change of 21% (23% among films), against a bar of 11% and 64% for predicting no change", "least_change_taken_as_resolved": "26%"}, "refractive index": {"bar": "missed, with an error in a change of 4.1% among films, against a bar of 3.5% and 19% for predicting no change", "least_change_taken_as_resolved": "7%"}, "dielectric constant κ": {"bar": "missed, with an error in a change of 37% (45% among films), against a bar of 15% and 90% for predicting no change", "least_change_taken_as_resolved": "45%"}, "Tauc gap": {"bar": "missed, with an error in a change of 23%, against a bar of 9% and 39% for predicting no change", "least_change_taken_as_resolved": "26%"}, "mean bond length": {"bar": "missed, with an error in a change of 2.7% among films, against a bar of 2% and 22% for predicting no change", "least_change_taken_as_resolved": "4%"}, "mean coordination number": {"bar": "missed, with an error in a change of 13% (15% among films), against a bar of 10% and 69% for predicting no change", "least_change_taken_as_resolved": "17%"}}}, "atoms_in_the_cell": {"Al": 28, "B": 8, "O": 60, "Si": 3}, "density_g_per_cm3": 2.85, "youngs_modulus_gpa": 112.155, "mean_coordination": 4.256, "mean_bond_length_angstrom": 1.728, "formation_energy_ev_per_atom": -3.037, "static_dielectric_constant": 7.236, "refractive_index": 1.619, "tauc_gap_ev": 6.282, "bulk_modulus_gpa": 93.561, "shear_modulus_gpa": 43.13, "electronic_dielectric_constant": 2.585, "hse06_gap_between_levels_at_gamma_ev": 5.377, "failures": [], "structure_from_the_learned_potential": {"cubic_cell_side_angstrom": 10.347, "positions_angstrom": {"Al": [[0.07, 0.924, 5.455], [2.419, 8.71, 10.241], [0.723, 1.38, 0.502], [7.869, 5.051, 0.709], [3.936, 6.468, 4.612], [5.566, 9.465, 9.356], [6.223, 7.293, 0.58], [7.647, 1.983, 3.997], [0.454, 2.18, 3.127], [7.581, 5.031, 5.632], [1.196, 8.063, 3.318], [6.195, 6.216, 8.241], [3.63, 5.636, 9.876], [8.105, 2.299, 7.187], [8.185, 7.618, 2.857], [0.703, 8.538, 7.342], [3.251, 2.768, 1.901], [3.412, 10.1, 6.813], [1.112, 2.389, 7.671], [3.221, 4.671, 7.378], [6.037, 0.566, 6.435], [8.604, 4.309, 8.781], [8.569, 9.432, 6.774], [5.039, 1.048, 3.721], [9.799, 8.968, 9.6], [0.762, 4.416, 9.826], [0.373, 5.187, 6.676], [3.017, 2.075, 5.315]], "B": [[4.358, 5.357, 1.875], [2.221, 7.25, 6.005], [3.374, 0.54, 0.334], [9.408, 4.185, 4.316], [5.76, 9.154, 2.36], [5.39, 3.394, 6.247], [6.916, 2.64, 1.626], [9.916, 9.991, 2.685]], "O": [[5.865, 4.432, 5.566], [6.948, 0.157, 9.494], [5.021, 9.971, 7.608], [9.609, 5.11, 5.322], [2.324, 7.397, 4.495], [4.929, 6.148, 0.876], [7.61, 6.613, 1.458], [9.54, 0.368, 9.959], [6.129, 2.384, 6.842], [3.691, 4.345, 1.241], [2.036, 0.18, 0.531], [2.441, 4.605, 9.026], [7.647, 6.576, 4.363], [10.186, 4.987, 8.324], [8.086, 4.066, 7.079], [1.604, 3.888, 6.73], [4.281, 5.643, 3.17], [10.245, 9.699, 6.209], [5.889, 8.93, 0.984], [7.833, 1.806, 1.04], [5.087, 7.57, 5.187], [3.974, 1.643, 0.746], [7.309, 5.394, 9.366], [7.766, 0.591, 7.029], [9.251, 1.371, 4.215], [1.169, 5.544, 0.776], [8.08, 3.701, 4.375], [9.326, 4.296, 0.152], [4.684, 5.315, 8.351], [7.289, 8.896, 5.782], [10.273, 3.813, 3.405], [4.786, 9.991, 2.773], [0.907, 6.913, 6.547], [8.88, 9.22, 2.375], [8.2, 2.47, 8.95], [0.53, 9.613, 3.626], [3.975, 3.306, 6.352], [3.121, 6.096, 6.198], [6.967, 6.482, 6.673], [3.087, 7.251, 9.684], [4.149, 0.625, 5.419], [6.36, 2.095, 2.758], [3.766, 2.342, 3.582], [9.224, 8.439, 8.038], [9.941, 2.019, 6.815], [1.522, 2.548, 1.714], [10.21, 0.853, 2.023], [6.742, 3.928, 1.36], [6.495, 0.949, 4.775], [10.165, 6.955, 2.781], [1.135, 9.024, 8.999], [9.788, 7.568, 0.235], [6.077, 7.722, 9.186], [1.407, 1.737, 4.61], [2.458, 8.596, 6.641], [3.907, 9.838, 9.945], [2.281, 1.173, 7.045], [1.699, 8.017, 1.562], [0.85, 2.54, 9.436], [6.577, 8.424, 3.159]], "Si": [[8.073, 1.166, 9.938], [0.477, 6.884, 1.238], [6.664, 7.509, 5.322]]}}, "structure_relaxed_by_dft": {"cubic_cell_side_angstrom": 10.319, "positions_angstrom": {"Al": [[0.044, 0.932, 5.427], [2.425, 8.666, 10.199], [0.73, 1.365, 0.482], [7.842, 5.029, 0.722], [3.911, 6.385, 4.608], [5.541, 9.456, 9.234], [6.256, 7.267, 0.561], [7.608, 2.011, 3.964], [0.445, 2.194, 3.095], [7.539, 5.09, 5.626], [1.221, 8.045, 3.309], [6.185, 6.242, 8.176], [3.643, 5.599, 9.846], [8.053, 2.33, 7.161], [8.263, 7.556, 2.862], [0.691, 8.521, 7.308], [3.247, 2.778, 1.882], [3.387, 10.08, 6.739], [1.094, 2.378, 7.637], [3.23, 4.634, 7.368], [6.094, 0.481, 6.384], [8.572, 4.326, 8.765], [8.514, 9.394, 6.777], [5.004, 1.063, 3.718], [9.764, 8.934, 9.574], [0.768, 4.379, 9.808], [0.386, 5.166, 6.667], [2.982, 2.084, 5.29]], "B": [[4.376, 5.342, 1.858], [2.214, 7.217, 5.991], [3.408, 0.51, 0.37], [9.373, 4.188, 4.291], [5.804, 9.078, 2.503], [5.384, 3.377, 6.211], [6.84, 2.63, 1.595], [9.888, 9.97, 2.683]], "O": [[5.83, 4.441, 5.541], [6.903, 0.154, 9.493], [4.979, 9.964, 7.561], [9.61, 5.078, 5.315], [2.307, 7.326, 4.478], [4.936, 6.157, 0.871], [7.602, 6.572, 1.505], [9.504, 0.363, 9.926], [6.137, 2.359, 6.782], [3.696, 4.343, 1.196], [2.055, 0.171, 0.508], [2.448, 4.559, 9.008], [7.717, 6.586, 4.382], [10.171, 4.958, 8.312], [8.027, 4.108, 7.075], [1.608, 3.864, 6.703], [4.295, 5.581, 3.163], [10.175, 9.668, 6.173], [6.019, 8.847, 1.164], [7.785, 1.789, 1.051], [5.007, 7.561, 5.128], [4.003, 1.618, 0.788], [7.301, 5.455, 9.354], [7.778, 0.605, 7.054], [9.211, 1.381, 4.171], [1.172, 5.495, 0.795], [8.033, 3.724, 4.354], [9.294, 4.277, 0.163], [4.696, 5.296, 8.328], [7.116, 8.96, 5.869], [10.21, 3.822, 3.341], [4.805, 9.898, 2.874], [0.896, 6.89, 6.543], [8.85, 9.19, 2.383], [8.156, 2.484, 8.93], [0.541, 9.587, 3.621], [3.967, 3.274, 6.336], [3.109, 6.056, 6.2], [6.898, 6.538, 6.597], [3.06, 7.199, 9.635], [4.104, 0.631, 5.361], [6.288, 2.118, 2.744], [3.733, 2.361, 3.563], [9.188, 8.393, 8.018], [9.892, 2.042, 6.778], [1.522, 2.555, 1.679], [10.199, 0.846, 2.002], [6.663, 3.909, 1.281], [6.483, 0.948, 4.736], [10.153, 6.936, 2.78], [1.127, 8.994, 8.967], [9.767, 7.537, 0.241], [6.049, 7.741, 9.163], [1.379, 1.755, 4.581], [2.44, 8.579, 6.596], [3.965, 9.752, 10.002], [2.242, 1.152, 7.002], [1.717, 7.986, 1.554], [0.839, 2.515, 9.399], [6.641, 8.378, 3.383]], "Si": [[8.039, 1.171, 9.909], [0.496, 6.847, 1.232], [6.598, 7.616, 5.119]]}}, "run_times": ["melt and quench on the learned potential PET-MAD-S 1.6 (with VASP's single points, to correct its pressure), 6 runs (99 to 102 atoms): 2,876 to 3,684 s each on 4 vCPUs (Intel Xeon).", "r²SCAN+rVV10 relaxation in VASP, 6 runs (99 to 102 atoms): 179 to 384 s each on 16 vCPUs (AMD EPYC, Intel Xeon).", "r²SCAN response to a field in VASP, 4 runs (99 to 102 atoms): 426 to 1,468 s each on 16 vCPUs (AMD EPYC, Intel Xeon).", "r²SCAN+rVV10 force constants in VASP, 4 runs (99 to 102 atoms): 300 to 580 s each on 16 vCPUs (AMD EPYC, Intel Xeon).", "r²SCAN+rVV10 elastic constants in VASP, 6 runs (99 to 102 atoms): 505 to 778 s each on 16 vCPUs (AMD EPYC, Intel Xeon).", "HSE06 levels in VASP, 4 runs (99 to 102 atoms): 119 to 164 s each on 16 vCPUs (AMD EPYC, Intel Xeon).", "r²SCAN optical spectrum in VASP, 4 runs (99 to 102 atoms): 345 to 534 s each on 16 vCPUs (AMD EPYC, Intel Xeon)."]}